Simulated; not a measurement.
{"formula": "TaNbO5", "space_group": "Cc", "property": "spontaneous polarisation and its reversal", "method": {"name": "r²SCAN, by the Berry phase along a path from a relaxed non-polar structure, at 0 K", "program": "The DFT code, with our own scripts for that structure, the path, the branch and the barrier", "known_error": "In our tests on 22 ferroelectric phases, the polarisation at 0 K was typically 28% from the one measured at finite temperature and usually too high, by half or more in all five with barriers under 5 meV per atom. At worst it was 6.6 times the measured one in SrBi₂Ta₂O₉ and 3.5 times in Sn₂P₂S₆, or 1.9 and 2.3 times other published values, which we took up only after seeing those misses. No measurement tests the barrier or the field."}, "notes": ["The polarisation is the change from the reference, a non-polar structure halfway to the reversed crystal, on the one branch that the Berry phase follows over 6 points of a path from there to the crystal, which are interpolated and not relaxed. It is the charge that this route carries, and one that moves other atoms, or turns whole molecules, can give another size or the opposite sign.", "The components add as vectors along the cell's oblique axes, and so aren't projections.", "The reference was relaxed with its symmetry held, and is given with its own axes, origin and order of sites.", "The shifts of the crystal's sites run from the reference to the crystal, and are measured from the mean of the O atoms.", "The ideal field comes from the path's steepest slope of the energy against the polarisation, with the whole crystal turning over at once. Real crystals switch at far lower fields, by moving the walls between domains, if they don't break down first.", "Of six far references that were found, DFT was given only the two that a learned potential, PET-OMat, chose after relaxing each itself. No value here is the potential's.", "References were sought only in the crystal's primitive cell. An antipolar order that needs a larger cell wasn't tried, and could lie far lower, even below the crystal.", "Beside a near reference, a far one is taken for the top of the polar well only where a firm path with a low barrier leads to it.", "The values leave out spin–orbit coupling.", "The remaining notes are on the crystal's structure and ground state.", "Another structure of this formula, one from our own calculations in space group P-1, lies 47 meV per atom below the crystal.", "In a wide-gap oxide of Ti, V, Nb, Ta, Mo or W, the gap in r²SCAN is typically 0 to 15% below the measured edge of absorption, by our tests."], "caution": "Some of these results are doubtful; see the notes after them.", "structure": {"cell": {"a": 8.301, "b": 6.425, "c": 7.726, "beta": 117.77}, "sites": [["Ta", "4a", 0, 0.0145, 0], ["Nb", "4a", 0.0032, 0.4426, 0.3179], ["O", "4a", 0.0026, 0.0965, 0.2367], ["O", "4a", 0.0305, 0.2961, 0.9322], ["O", "4a", 0.2405, 0.4505, 0.3386], ["O", "4a", 0.2679, 0.0347, 0.6163], ["O", "4a", 0.4852, 0.2049, 0.0181]], "relaxed_in": "r²SCAN", "starting_structure": "a calculated one from the Alexandria database"}, "values": {"spontaneous_polarisation_μC_per_cm2": 89.0, "switching_barrier_upper_bound_meV_per_atom": 41.7, "polar_well_depth_upper_bound_meV_per_atom": 6.3, "ideal_switching_field_upper_bound_MV_per_cm": 23.9, "its_components_along_the_axes_μC_per_cm2": {"a": -10.3, "c": 83.7}, "quanta_between_branches_μC_per_cm2": {"a": 73.0, "c": 67.9}, "shifts_along_the_polarisation_Å": {"Ta": 0.19, "Nb": 0.7, "O1": 0.08, "O2": 0.03, "O3": 0.05, "O4": -0.05, "O5": -0.11}, "reference_band_gap_eV": 2.67, "reference_energy_above_the_crystal_meV_per_atom": 6.3, "reference_structure": {"space_group": "C2/c", "cell": {"a": 8.552, "b": 6.142, "c": 7.4, "beta": 116.14}, "sites": [["Ta", "4a", 0, 0, 0], ["Nb", "4e", 0, 0.474, 0.25], ["O", "4e", 0, 0.1233, 0.25], ["O", "8f", 0.0201, 0.3092, 0.9463], ["O", "8f", 0.2481, 0.4594, 0.362]]}}, "ground_state": {"method": "r²SCAN", "program": "dft", "energy_above_hull_meV_per_atom": 50, "magnetic_order": "none"}, "notes_on_the_results": {"notes": ["Those differ slightly, which adds to the error of any difference between the runs, and can by itself fail a check.", "The path has a hump, 45% of the way from the crystal to the reference. It may be far smaller or absent on a better path, and another route could be easier. Without the hump, the barrier would be the reference's own height.", "The path has a gap at every point that was calculated.", "Another reference, in space group Immm, lies 203 meV per atom above the crystal. Its unrelaxed path's barrier is 203 meV per atom. It gives the same polarisation.", "The search went on to far references, which take a large shear, or a shift of over 1.2 Å for some atom or 0.56 Å as a root mean square. Their paths' values are printed only for comparison, since a real crystal may well not switch by so long a route.", "A far one, in space group P-1, lies 165 meV per atom above the crystal. Its unrelaxed path's barrier is 189 meV per atom, and it carries 23.4 μC/cm².", "A far one, in space group P-1, lies 4.4 meV per atom above the crystal. Its unrelaxed path's barrier is 2494 meV per atom, and it carries 166 μC/cm²."]}, "run_times": {"this_property": ["r²SCAN relaxation, 9 runs (14 atoms): from 4 s (60 k-points, 2 steps) to 18 s (60 k-points, 14 steps) on 16 vCPUs (AMD EPYC), summing to 96 s.", "r²SCAN single point, 2 runs (14 atoms): 9 s (245 k-points) and 9 s (270 k-points) on 16 vCPUs (AMD EPYC).", "r²SCAN single point (7 atoms, 400 k-points): 7 s on 4 vCPUs (AMD EPYC).", "r²SCAN single point with band energies, 4 runs (14 atoms, 60 k-points): from 8 s (bands at 196 k-points) to 10 s (bands at 90 k-points) on 16 vCPUs (AMD EPYC), summing to 35 s.", "r²SCAN single point with band energies, 7 runs: from 5 s (7 atoms, 96 k-points, bands at 11 k-points) to 13 s (14 atoms, 60 k-points, bands at 48 k-points) on 4 vCPUs (AMD EPYC), summing to 68 s.", "r²SCAN single point with Berry-phase polarisation, 19 runs (14 atoms, 5×5×5 k-mesh): 12 to 30 s each on 4 vCPUs (AMD EPYC), summing to 7.0 min.", "r²SCAN single point with Berry-phase polarisation, 18 runs (14 atoms): from 10 s (5×5×5 k-mesh) to 23 s (7×7×7 k-mesh) on 16 vCPUs (AMD EPYC), summing to 4.6 min.", "The learned potential PET-OMat, screening of polarisation-switching paths (14 atoms, 6 paths): 54 s on 4 vCPUs (AMD EPYC).", "r²SCAN single point with Berry-phase polarisation, 4 runs (14 atoms, 5×5×5 k-mesh): 46 to 63 s each on 4 vCPUs (AMD EPYC), summing to 3.6 min.", "Together these used 2.7 vCPU-hours."]}}